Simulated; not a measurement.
{"formula": "Ba3Ir2O9", "space_group": "R-3c", "property": "magnetic ground state among collinear orders", "method": {"name": "r²SCAN", "program": "dft", "known_error": "On insulators without a U in our tests, it told rightly whether a magnet has a net moment or is an antiferromagnet in 124 of 135, missed measured ordered moments by 0.4 μB on average, and gave an order to 9 of 22 that really have none. Its competing phases and elements may have used one too. Put on one zero, their energies agreed within 0.13 meV per atom in nine of ten, but about one magnetic run in fifty ended in another state."}, "notes": ["The moments are spins alone, and a site's is that within a sphere whose radius is about 0.4 of its atom's shortest bond. That holds only a third to three quarters of a 4d or 5d ion's spin.", "A label such as O2 counts that element's sites, in the structure's order.", "The values with spin–orbit coupling rest on a further run, with no atom moved and the spins started along c. All the others leave it out.", "With spin–orbit coupling a gap in r²SCAN is usually too narrow, so it needn't be nearer the real one than the gap without.", "The magnetic orders were compared without spin–orbit coupling, which is strong on Ir, and can change which is lowest."], "caution": "Some of these results are doubtful; see the notes after them.", "values": {"magnetic_order": "antiferromagnetic", "kind_of_order_is_decided_in_this_method": true, "net_moment_μB_per_formula_unit": 0.0, "site_moments_μB": {"Ir": [0.95, -0.95], "O2": [0.33, -0.33]}, "with_spin_orbit": {"sizes_of_spin_moments_μB": {"Ir": 0.9, "O": {"from": 0.01, "to": 0.32}}}, "without_it_on_the_same_k_points": {"sizes_of_spin_moments_μB": {"Ir": 0.95, "O": {"from": 0.0, "to": 0.33}}}, "list_of_orders": [{"order": "the ground state's order (spins opposed in all of the Ir–Ir pairs at 2.79 Å, all at 4.22 Å and all at 5.83 Å)", "energy_meV_per_magnetic_atom": -73}, {"order": "spins opposed in all of the Ir–Ir pairs at 2.79 Å, all at 4.22 Å and 1/3 at 5.83 Å", "energy_meV_per_magnetic_atom": -66}, {"order": "spins opposed in all of the Ir–Ir pairs at 2.79 Å, half at 4.22 Å and half at 5.83 Å", "energy_meV_per_magnetic_atom": -50}, {"order": "spins opposed in none of the Ir–Ir pairs at 2.79 Å, all at 4.22 Å and all at 5.83 Å", "energy_meV_per_magnetic_atom": -47}, {"order": "parallel spins", "energy_meV_per_magnetic_atom": 0}]}, "structure": {"cell": {"a": 10.042, "c": 14.025}, "sites": [["Ba", "18e", 0.3361, 0, 0.25], ["Ir", "12c", 0, 0, 0.1498], ["O", "18e", 0.852, 0, 0.25], ["O", "36f", 0.0013, 0.1635, 0.4127]], "relaxed_in": "r²SCAN", "starting_structure": "a calculated one from the Alexandria database"}, "ground_state": {"method": "r²SCAN", "program": "dft", "energy_above_hull_meV_per_atom": 0}, "notes_on_the_results": {"notes": ["By their coarse meshes of k-points, the list's energies can be several meV off.", "Spins are opposed in all of the Ir–Ir pairs at 2.81 Å. The spins form alternating (012) layers, 2.2 to 3.3 Å apart.", "This is the lowest state found from 11 collinear starts. The list's distances and energies, per Ir, are from rougher runs with fewer k-points, on the structure relaxed from parallel spins. With the two compared states relaxed and with the full k-points, this state lies 80 meV per Ir below parallel spins. The list leaves out further states, from −45 up.", "Without a U, the gap in r²SCAN of a compound with moments on an open d shell can be several times too narrow."]}}